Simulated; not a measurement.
{"formula": "Ca5UN4", "space_group": "C2/m", "property": "refractive index and optical absorption", "method": {"name": "r²SCAN by independent particles, moved to HSE06's gap, without excitons, local fields, phonons or spin–orbit coupling", "program": "dft", "known_error": "We have no test on magnets, and in our tests on 54 other crystals with direct gaps over 1.2 eV, it missed the refractive index measured below the gap by 3% on average."}, "notes": ["Spin–orbit coupling, which is left out, splits a partly filled f shell, and may change the gap and this spectrum markedly.", "The onsets share the error of HSE06's gap. We have no test on such magnets, and in our tests on four magnetic dioxides of actinides HSE06 missed the measured gap by 0.3 eV on average.", "The remaining notes are on the crystal's structure and ground state.", "A partly filled 5f shell has several states in r²SCAN, and a calculation can end in one that is up to 0.1 eV per atom above the lowest, with another gap and another ranking of the magnetic orders. In our tests against measurement, r²SCAN bound U₂N₃ too strongly, by 0.12 to 0.15 eV per atom, though it had UN's formation energy right.", "The ground state's moments on uranium are the spins alone, without the orbital moments that spin–orbit coupling brings. The real moments on uranium, and their order, may be quite different, or they may vanish.", "r²SCAN puts the filled 5f levels of uranium too high and the empty ones too low, so the real gap may be much wider than r²SCAN's.", "r²SCAN can choose the wrong magnetic order, or give one to a crystal that really has none."], "caution": "Some of these results are doubtful; see the notes after them.", "structure": {"cell": {"a": 15.274, "b": 3.559, "c": 7.201, "beta": 102.68}, "sites": [["Ca", "2a", 0, 0, 0], ["Ca", "4i", 0.3339, 0, 0.6467], ["Ca", "4i", 0.3379, 0, 0.196], ["U", "2c", 0, 0, 0.5], ["N", "4i", 0.1502, 0, 0.5697], ["N", "4i", 0.5, 0, 0.283]], "relaxed_in": "r²SCAN", "starting_structure": "a calculated one from the Alexandria database"}, "values": {"refractive_index_at_long_wavelengths": 3.24, "electronic_permittivity": 10.5, "refractive_index_at_589_nm": 2.56, "refractive_index_at_589_nm_by_polarisation": {"at 17° from b": 2.19, "at 32° from a": 2.39, "at 41° from c": 3.03}, "birefringence_at_long_wavelengths": 0.869, "birefringence_at_589_nm": 0.84, "abbe_number": null, "onset_of_direct_absorption_at_1_per_μm_eV": 0.74, "onset_above_band_gap_eV": 0.1, "onset_of_direct_absorption_at_10_per_μm_eV": 0.81, "direct_absorption_at_589_nm_per_μm": 16, "efficiency_of_an_ideal_solar_cell_0.5_μm_thick_by_direct_absorption_percent": 19.9}, "ground_state": {"method": "r²SCAN", "program": "dft", "energy_above_hull_meV_per_atom": 37, "magnetic_order": "antiferromagnetic"}, "notes_on_the_results": {"notes": ["Every transition is moved up by 0.06 eV, which makes the least direct gap 0.73 eV, as in HSE06. The band gap in HSE06 is 0.65 eV, and without phonons nothing is absorbed between the two.", "The transition across r²SCAN's least direct gap is weak: its Kane energy 2|p|²/m is 0.03 eV, as a mean over polarisations. The first transition at that point whose mean Kane energy is 1 eV or more lies 2.81 eV higher. But absorption is strong just above that gap, so the transition across the least direct gap doesn't describe the edge.", "Some polarisation reaches 1 per μm at 0.73 eV, and at 0.99 eV all of them do, a spread of 0.26 eV. The first polarisation lies at 12° from b and the last perpendicular to the ab plane, 85° apart.", "Up to 8 eV, the mean ε₂, smoothed by 0.1 eV, has peaks of 8.4 at 0.9 eV, 6.3 at 3.5 eV and 4.3 at 7.0 eV.", "Light of 589 nm lies above the direct gap, so the index there is the real part of a complex one, which we haven't tested and which can change fast with the wavelength. The mean index rises by 0.1531 from 656 to 486 nm, for an Abbe number of 10.2, which doesn't count, since the crystal absorbs at or near those wavelengths.", "Sunlight (AM1.5G) offers 61.1 mA/cm² above the band gap of 0.65 eV, of which a film 500 nm thick on a mirror, with no reflection at its front, absorbs 58.2 by direct transitions. With only the radiative loss of a perfect absorber with that gap, a film's efficiency would be 19.9%.", "In a magnet one shift for all transitions is crude, and those within an ion's own shell, which colour many such crystals, are missing. Its magnetic order, with its orbitals, has less symmetry than the given structure, and so adds to any difference between polarisations. Domains, or warmth, would average that part out. With uranium, spin–orbit coupling could lower the edge by anything from almost nothing to about 1.2 eV, and no value from this spectrum is corrected for that. If p, d or f levels of uranium form a band edge, spin–orbit coupling mixes them, which can brighten a weak or forbidden transition, though not one that parity forbids, and can shrink the spread between polarisations. r²SCAN misplaces the f levels of uranium, so the transitions from or to them are unreliable.", "The remaining notes are on the crystal's structure and ground state.", "In its magnetic order, a distortion shifts atoms by up to 0.02 Å, which is averaged out in the structure that is given.", "The ground state's band edges weren't searched for again with spin–orbit coupling, so its gap with that may be too wide."]}, "run_times": {"this_property": ["HSE06 single point with band energies, 2 runs (40 atoms, 12 k-points, bands at 9 k-points, spin-polarised): 25 to 40 min each on 32 vCPUs (Intel Xeon).", "PBEsol+U single point, 2 runs (40 atoms, 4 k-points, spin-polarised): 66 s to 2.5 min each on 4 vCPUs (Intel Xeon).", "PBEsol+U search for the lowest filling of the orbitals (40 atoms, 4 k-points, spin-polarised, light settings): 85 s on 4 vCPUs (Intel Xeon).", "r²SCAN single point with independent-particle optics, 2 runs (40 atoms, 60 k-points, spin-polarised): 10 min (1 k-point for the optics, 203 empty bands) and 3.7 h (296 empty bands, k·p interpolation between the k-points) on 16 vCPUs (Intel Xeon).", "Together these used 96 vCPU-hours."]}}